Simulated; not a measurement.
{"formula": "Sc3Hf2Si4", "space_group": "P4_12_12", "property": "surface energy and work function", "of": {"face": "(1 0 0)", "termination": "2 Si, with Sc at 0.19 Å beneath it as cut"}, "method": {"name": "r²SCAN on a slab", "program": "dft", "known_error": "In our r²SCAN tests, work functions were 0.2 eV too low on average and up to 0.7 (37 faces of 16 crystals), and five elements' mean surface energies within 21% of measurement; compounds' are untested."}, "notes": ["The surface stress is rough: in our test on one face of a metal, it went from 0.8 to 1.9 N/m with the mesh and the thickness.", "The slab is bare and stoichiometric. A learned potential (PET-OMat) chose its cut and starting positions, from which r²SCAN relaxed it. A reconstruction may have been missed, and no other thickness was tried.", "The values leave out spin–orbit coupling."], "values": {"surface_energy_J_per_m2": 1.84, "work_function_eV": 3.96, "tensile_surface_stress_averaged_over_directions_N_per_m": 1.6, "outer_atoms_move_out_from_slab_middle_A": {"Si": -0.09}}, "structure": {"cell": {"a": 7.162, "c": 12.948}, "sites": [["Sc", "4a", 0.1776, 0.1776, 0], ["Sc", "8b", 0.0052, 0.6506, 0.7151], ["Hf", "8b", -0.0012, 0.8578, 0.1232], ["Si", "8b", 0.0529, 0.2988, 0.8129], ["Si", "8b", 0.1476, 0.7926, 0.927]], "relaxed_in": "r²SCAN", "starting_structure": "a calculated one from the Materials Project", "slab": {"atoms": 72, "thickness_A": 14.3, "surface_cell": {"a": 7.16, "b": 12.95, "gamma": 90.0}}}, "ground_state": {"method": "r²SCAN", "program": "dft", "energy_above_hull_meV_per_atom": 26, "magnetic_order": "none"}, "notes_on_the_results": {"notes": ["The cut breaks 17.3 Sc–Si (2.72 to 3.10 Å), 12.9 Sc–Hf (3.12 to 3.72 Å), 10.8 Hf–Si (2.67 to 2.73 Å), 6.5 Sc–Sc (3.31 to 3.60 Å) and 2.2 Si–Si (2.49 Å) bonds per nm², for the two new faces together.", "Another cut of this face gives 1.8 J/m²."]}, "run_times": {"this_property": ["The learned potential PET-OMat, first guess at the structure, which DFT may not use (36 atoms): 15 s on 4 vCPUs (Intel Xeon).", "The learned potential PET-OMat, screening and relaxations of candidate slabs, 4 runs: from 51 s (at most 112 atoms, 1 face) to 3.0 min (at most 112 atoms, 9 faces) on 16 vCPUs (AMD EPYC), summing to 7.4 min.", "r²SCAN relaxation in a fixed cell, 6 runs (cell with vacuum): from 90 s (36 atoms, 36 k-points, 5 steps) to 3.7 min (108 atoms, 12 k-points, 6 steps) on 16 vCPUs (AMD EPYC), summing to 14 min.", "r²SCAN single point, 10 runs: from 60 s (36 atoms, 384 k-points) to 3.6 min (108 atoms, 30 k-points, cell with vacuum) on 16 vCPUs (AMD EPYC), summing to 23 min.", "Together these used 12 vCPU-hours.", "These runs were for 6 cuts of its faces together."]}}